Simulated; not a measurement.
{"formula": "RbKAl2Br8", "space_group": "R-3", "property": "Bader charges", "method": {"name": "r²SCAN+rVV10, with Bader's analysis of the density", "program": "our DFT code", "known_error": "In our tests on over 100 crystals, our DFT code's and VASP's mean charges of an element differed by 0.01 e in the median, and by about 0.3 e at most, in perchlorates, where our DFT code's match a calculation with all the electrons."}, "notes": ["A Bader charge is not an oxidation state: in a salt it's usually smaller, and in an alloy it also counts how the atoms share the space.", "Our own script averages the atoms' charges, and gives any maximum of the density on a bond between two like atoms of a non-metal or metalloid to those atoms.", "The remaining notes are on the crystal's structure and ground state.", "The gap of a halide in r²SCAN+rVV10 is typically 25 to 35% too narrow, by our tests."], "values": {"mean_charges_e": {"Rb": 0.89, "K": 0.87, "Al": 2.36, "Br": -0.81}, "mean_basin_volumes_Å3": {"Rb": 31.0, "K": 22.8, "Al": 5.3, "Br": 42.8}}, "structure": {"cell": {"a": 6.985, "c": 28.955}, "sites": [["Rb", "3a", 0, 0, 0], ["K", "3b", 0, 0, 0.5], ["Al", "6c", 0, 0, 0.2575], ["Br", "6c", 0, 0, 0.3369], ["Br", "18f", -0.0032, 0.3866, 0.4357]], "relaxed_in": "r²SCAN+rVV10", "starting_structure": "a calculated one from the Alexandria database"}, "ground_state": {"method": "r²SCAN+rVV10", "program": "our DFT code", "energy_above_hull_meV_per_atom": 8, "magnetic_order": "none"}, "run_times": {"this_property": ["Our DFT code, r²SCAN+rVV10 single point with Bader charges (12 atoms, 108 k-points): 15 s on 16 vCPUs (Intel Xeon)."]}}